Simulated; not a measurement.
{"formula": "Y6AgS4", "space_group": "Cmcm", "property": "optical response and colour of a metal", "method": {"name": "r²SCAN", "program": "dft", "known_error": "In our tests on 21 metals, its reflectance near 633 nm missed the measured one by 4 percentage points in the median, but by 19 to 28 in copper, TiN and AuAl₂, and in an earlier test by 38 in VN."}, "notes": ["The spectrum is that of independent particles, without local fields or spin–orbit coupling. The free electrons' damping isn't calculated, but taken as 0.1 eV. The transitions between bands are smeared by 0.1 eV, and their lifetimes, which would smooth peaks and dips, are left out.", "A reflectance is a flat surface's at normal incidence, and the colour is that of its mirror reflection in daylight. They and ε are means over polarisations. The film is free-standing and has that mean ε, and the sunlight is AM1.5G. The sphere is far smaller than the wavelength, and a value for a range is a mean over photon energy.", "The lowest plasmon is taken as the first energy at which ε₁ rises through zero with an ε₂ under 2, or under 5 if that zero is sharp. The strongest peak of energy loss can lie far higher. Over 8 eV ε₁ often grazes zero, so the plasmon can be many eV wide, and another zero could have counted. Its energy hasn't been tested against measurement."], "structure": {"cell": {"a": 3.915, "b": 12.893, "c": 20.224}, "sites": [["Ag", "4c", 0, 0.1607, 0.25], ["Y", "4a", 0, 0, 0], ["Y", "4c", 0, 0.8365, 0.25], ["Y", "8f", 0, 0.2732, 0.086], ["Y", "8f", 0, 0.4532, 0.6616], ["S", "8f", 0, 0.0898, 0.622], ["S", "8f", 0, 0.3612, 0.5389]], "relaxed_in": "r²SCAN", "starting_structure": "a calculated one from the Alexandria database"}, "values": {"unscreened_plasma_energy_of_free_electrons_eV": 2.61, "least_unscreened_plasma_energy_over_polarisations_eV": 1.86, "polarisation_of_plasmon_and_onset": "along a", "lowest_plasmon_eV": 12.81, "interband_onset_eV": null, "reflectance_percent": {"450 nm": 32, "550 nm": 48, "633 nm": 59, "650 nm": 60}, "permittivity_at_633_nm": {"ε1": -6.1, "ε2": 8.6}, "interband_ε2": {"0.5 eV": 58, "0.75 eV": 33, "1 eV": 25, "1.25 eV": 23, "1.5 eV": 19, "2 eV": 8.0, "3 eV": 4.9, "5 eV": 4.5}, "plasmonic_quality_−ε1/ε2_at_633_nm": 0.7, "colour_CIELAB": {"L*": 75, "a*": 6, "b*": 19, "C*": 20}, "sunlight_absorbed_by_an_opaque_piece_percent": 45, "daylight_through_a_10_nm_film_percent": 53, "width_of_hyperbolic_range_eV": 0.0, "absorption_of_a_small_sphere_in_water_um2_per_um3": {"400 to 700 nm": 35, "700 to 1350 nm": 7.1}, "mean_interband_ε2_from_800_to_2500_nm": 29}, "ground_state": {"method": "r²SCAN", "program": "dft", "energy_above_hull_meV_per_atom": 0, "magnetic_order": "none"}, "notes_on_the_results": {"notes": ["The free electrons' plasma energy is 2.61 eV (3.1 along a, 2.7 along b and 1.9 along c). The plasmon is given for light polarised along a, where the crystal conducts best. That polarisation's ε₁ first rises through zero at 2.85 eV, but with an ε₂ of 4.3 that is too damped to count as a plasmon. With such a loss a zero counts only if its width is under a fifth of its energy, and this one's width is more than that energy. The lowest zero that is sharp, or has little loss, is the plasmon at 12.81 eV.", "For light polarised along a, the ε₂ of the transitions between bands is already over 1 at 0.3 eV, the lowest energy that is looked at, so no onset is given. A clear window, in which it stays under 1 just above the plasmon, is looked for only where the plasmon lies under 5 eV.", "At 633 nm, depending on the polarisation, it reflects 60% along a, 54% along b and 61% along c, a contrast of 7 points.", "Between 0.5 and 5 eV, a small sphere of it in water absorbs with its most prominent peak at 2.32 eV, where its cross-section for each volume is 43 μm² per μm³ and ε is −2.7 + 4.9i for the polarisation that absorbs most. The sphere's plasmon needs ε₁ near −3.5 and a small ε₂.", "From 0.76 eV to 1.41 eV, ε₁ is negative for one polarisation and positive for another, and that is the widest of several such stretches. But to count as hyperbolic it has to be larger in size than ε₂ in both, and no such range is 0.05 eV wide. Within that stretch it comes nearest at 1.00 eV, where ε is −18 + 24i along a, −9.6 + 29i along b and 9.5 + 24i along c."]}, "run_times": {"this_property": ["r²SCAN single point with independent-particle optics (22 atoms, 160 k-points, 315 bands, k·p interpolation between the k-points): 2.5 min on 16 vCPUs (AMD EPYC)."]}}